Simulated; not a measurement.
{"material": "amorphous SiO₂/largely crystalline HfO₂ with an oxide layer of 75% Ti and 25% Li", "family": "dipole layers between amorphous silica and largely crystalline hafnia", "design": {"dopant": "Li", "codopant": "Ti", "share": 75}, "added_cations_1e14_per_cm2": {"Li": 1.81, "Ti": 5.44}, "method": "Learned potentials made this structure. NEP89 quenched the two films, and PET-MAD relaxed them, and then, with every mass set to 25 u, melted the middle of the stack at 5000 K, held it at 3200 K for 4.5 ps, cooled it to 1400 K in 9 ps and then to 100 K, and relaxed it. r²SCAN at 500 eV (PAW, Γ point, dipole correction) then relaxed it for up to 12 steps, towards 0.12 eV/Å. Atoms tagged 0 stayed where the potentials put them, and those tagged 2 moved as one body. The undoped stacks' and crystalline oxides' values were calculated beforehand in the DFT code, with the same PAW files. A threshold shift is the vacuum step of a blank, which is the same stack with a layer of HfO₂, less this stack's.", "check_against_measurements": "This method missed its check: for six elements, differences between mean shifts were 0.32 V off, where 0.25 was allowed and predicting no change gives 0.44. That supports a large change's direction, and not its size. The other quantities are unchecked. No measured shift was compared for Li. Measured with Ti alone, in other stacks: about +0.25 V for 1 nm of its oxide (Maeng et al., Applied Physics Letters 96, 082905, 2010).", "limits": "There is no silicon channel, gate metal or fixed charge, and the layer was put at the interface by hand. The potentials have no explicit long-range electrostatics. PET-MAD's energies favour large dipoles more than r²SCAN's do, so it probably exaggerates differences between layers. The slab's free faces can set its gap. The melt's height is fixed by an assumed volume for each oxide, which the added thickness mostly repeats.", "note": "This is one small glass. Its step scatters from glass to glass by 0.6 to 1.2 V, depending on the layer, so only the mean of many is a prediction. A state's shares are as the DFT code divides it among the atoms, and another division would give other shares.", "zero_of_the_shifts": "The blank only adds HfO₂ to HfO₂, which should shift nothing, yet its vacuum step lies 0.26 ± 0.05 V from that of the stack with no layer, for an unknown cause. So the zero of these shifts is unsure by about that much, and those from the blank were mostly more negative than the measured ones.", "threshold_shift_of_all_cells_V": {"mean": -0.454, "standard_error": 0.077, "cells": 128, "mean_from_the_stack_with_no_layer": -0.189}, "r2SCAN": {"vacuum_step_hafnia_less_silica_eV": -0.022, "slab_gap_eV": 3.257, "highest_filled_state_shares": {"O": 0.91, "Si": 0.01, "Hf": 0.02, "Li": 0.01, "Ti": 0.06}, "lowest_empty_state_shares": {"O": 0.2, "Si": 0.0, "Hf": 0.04, "Li": 0.0, "Ti": 0.76}, "threshold_shift_V": -1.347, "largest_force_left_eV_per_angstrom": 0.108, "dopants": {"Li": {"effective_coordination_number": 2.99, "oxygen_bond_angstrom": 1.901, "share_of_its_oxygens_on_Si": 0.67, "share_of_its_oxygens_on_Hf": 0.17}, "Ti": {"effective_coordination_number": 4.04, "oxygen_bond_angstrom": 1.838, "share_of_its_oxygens_on_Si": 0.27, "share_of_its_oxygens_on_Hf": 0.64}}, "Si_O_Si_bridges": 43, "oxygens_on_one_Si": 9, "O_O_bonds": 0}, "structure_from_the_learned_potentials": {"cell_angstrom": [10.5, 10.5, 28.0], "elements": "O O Si O O O O Si Si O O Si O O O Si O O Si Si Si O O Si O O O Si O O Si Si O O O O O Si Si O O O Si Si O O Si O O Si O O O O O O O O O Si O Si Si O O O O Si Si O O Si Hf O O O Hf Hf O O O Hf O Hf O Hf Hf O O Hf Hf O O O O Hf O O O O Hf Hf O Hf Hf O O O O O O O O O Hf Hf Hf Hf O O O O O Hf O O Hf O O O O Hf O O O Hf Hf O O O Hf O O O Li O Ti O O O Ti O O Ti O O Ti O O Ti Ti O Li O O", "tags": "100010111010110001101101111100110011101101010001000101011110010100001000112212121111212222222122211212122112112211121222122111111112122211221221111111111111111111111", "positions_angstrom": [[9.516, 2.568, 10.643], [0.514, 7.755, 7.837], [7.578, 5.099, 5.876], [5.448, 2.96, 7.23], [10.097, 10.468, 10.704], [6.96, 9.418, 5.658], [10.28, 7.82, 11.173], [8.561, 3.737, 11.352], [2.573, 0.576, 9.27], [1.35, 4.02, 5.291], [8.714, 9.388, 12.551], [0.034, 3.964, 6.276], [1.251, 1.529, 9.425], [5.276, 1.317, 12.911], [3.249, 5.728, 5.521], [6.077, 6.374, 8.129], [7.47, 6.648, 5.302], [9.338, 5.165, 11.515], [10.186, 1.304, 9.853], [3.808, 7.034, 6.286], [5.815, 4.584, 10.426], [7.286, 3.882, 10.37], [5.039, 7.69, 5.457], [8.405, 3.827, 14.475], [1.28, 6.028, 12.393], [7.444, 4.862, 15.24], [6.058, 1.442, 10.368], [4.223, 5.323, 12.826], [6.71, 7.757, 7.562], [0.316, 5.029, 7.467], [6.685, 0.311, 9.578], [2.534, 9.523, 12.014], [4.504, 6.445, 7.66], [2.979, 3.756, 7.362], [8.046, 3.456, 12.881], [2.973, 0.148, 10.822], [7.788, 7.274, 11.301], [4.164, 3.02, 8.187], [9.206, 6.632, 10.797], [5.551, 2.929, 15.271], [4.05, 3.232, 5.039], [1.697, 6.13, 9.624], [5.555, 2.891, 5.623], [10.146, 9.312, 11.818], [9.461, 0.794, 8.47], [3.743, 1.508, 8.595], [9.966, 0.881, 6.94], [7.295, 9.52, 10.253], [0.534, 10.145, 6.627], [2.902, 4.169, 5.771], [2.411, 9.718, 8.367], [6.005, 6.034, 9.694], [6.595, 4.036, 5.111], [5.578, 4.691, 12.062], [0.008, 2.388, 6.663], [3.376, 9.738, 13.353], [6.099, 9.093, 12.634], [3.525, 5.698, 11.398], [2.592, 8.113, 11.222], [0.559, 6.25, 8.478], [9.084, 4.483, 5.71], [7.388, 8.799, 11.774], [1.488, 8.949, 7.281], [4.657, 3.768, 9.577], [8.576, 0.774, 6.13], [6.12, 1.372, 5.448], [6.996, 5.216, 7.411], [7.029, 0.372, 6.384], [2.183, 6.542, 11.144], [2.605, 8.134, 6.395], [6.599, 0.377, 8.009], [6.583, 7.89, 5.938], [0.026, 2.628, 16.148], [2.97, 8.818, 19.273], [6.592, 5.424, 22.953], [1.673, 0.176, 21.147], [4.504, 3.794, 18.854], [2.784, 8.923, 21.429], [10.016, 4.257, 14.553], [9.45, 3.674, 20.949], [10.374, 1.616, 17.908], [2.043, 5.185, 17.231], [1.952, 8.676, 15.494], [9.468, 3.432, 18.887], [4.15, 1.926, 22.918], [1.592, 8.618, 17.727], [0.197, 0.172, 22.534], [4.203, 0.176, 20.953], [9.398, 1.925, 22.909], [2.787, 1.925, 21.438], [8.034, 5.423, 21.426], [9.397, 5.428, 22.905], [6.593, 8.919, 22.954], [3.384, 2.037, 19.286], [1.341, 1.924, 22.961], [5.448, 0.17, 22.538], [4.2, 3.673, 20.954], [10.056, 8.972, 16.943], [3.307, 7.145, 17.143], [6.919, 3.671, 21.146], [4.642, 7.185, 18.75], [5.447, 7.17, 22.532], [0.851, 6.749, 18.064], [5.448, 3.672, 22.539], [8.036, 1.922, 21.431], [8.478, 5.385, 19.216], [3.068, 5.349, 19.168], [1.67, 3.674, 21.148], [5.702, 5.486, 19.067], [6.358, 0.334, 15.202], [9.447, 7.172, 20.942], [6.92, 0.172, 21.144], [0.554, 4.07, 17.886], [4.652, 8.939, 15.542], [6.88, 1.962, 16.524], [0.195, 3.673, 22.537], [6.321, 9.36, 16.781], [2.784, 5.425, 21.432], [1.339, 5.426, 22.955], [9.451, 0.177, 20.947], [5.381, 9.078, 18.638], [4.198, 7.171, 20.948], [6.592, 1.92, 22.958], [3.987, 0.175, 18.726], [8.323, 1.831, 19.409], [0.286, 9.09, 19.209], [9.29, 0.059, 18.708], [6.093, 7.103, 17.218], [1.82, 3.447, 15.803], [8.544, 3.549, 17.181], [2.512, 10.474, 17.265], [0.195, 7.173, 22.529], [8.205, 8.818, 19.265], [1.666, 7.174, 21.137], [4.15, 8.921, 22.904], [8.034, 8.922, 21.424], [7.141, 5.309, 17.399], [5.325, 0.828, 17.461], [6.918, 7.173, 21.136], [1.342, 8.92, 22.954], [9.542, 7.342, 18.844], [9.399, 8.924, 22.899], [4.148, 5.426, 22.909], [7.843, 0.226, 17.302], [4.521, 1.48, 11.301], [1.851, 6.06, 15.318], [3.754, 3.151, 15.261], [8.533, 2.318, 15.124], [9.576, 6.296, 9.258], [8.774, 6.608, 17.055], [0.592, 5.762, 14.062], [9.962, 7.092, 14.26], [4.209, 6.583, 13.849], [3.474, 7.612, 15.278], [7.622, 8.516, 15.457], [3.84, 4.198, 16.958], [2.25, 0.091, 15.371], [6.208, 3.398, 17.858], [0.726, 0.952, 15.266], [9.17, 7.876, 15.764], [5.255, 10.382, 13.816], [1.007, 9.662, 12.601], [5.988, 2.984, 13.314], [3.513, 1.321, 15.014], [3.633, 4.048, 13.636]]}, "structure_after_r2SCAN": {"cell_angstrom": [10.5, 10.5, 28.0], "elements": "O O Si O O O O Si Si O O Si O O O Si O O Si Si Si O O Si O O O Si O O Si Si O O O O O Si Si O O O Si Si O O Si O O Si O O O O O O O O O Si O Si Si O O O O Si Si O O Si Hf O O O Hf Hf O O O Hf O Hf O Hf Hf O O Hf Hf O O O O Hf O O O O Hf Hf O Hf Hf O O O O O O O O O Hf Hf Hf Hf O O O O O Hf O O Hf O O O O Hf O O O Hf Hf O O O Hf O O O Li O Ti O O O Ti O O Ti O O Ti O O Ti Ti O Li O O", "tags": "100010111010110001101101111100110011101101010001000101011110010100001000112212121111212222222122211212122112112211121222122111111112122211221221111111111111111111111", "positions_angstrom": [[9.656, 2.526, 10.566], [0.514, 7.755, 7.837], [7.578, 5.099, 5.876], [5.448, 2.96, 7.23], [10.185, 10.374, 10.64], [6.96, 9.418, 5.658], [10.388, 7.717, 11.143], [8.674, 3.661, 11.226], [2.617, 0.543, 9.276], [1.35, 4.02, 5.291], [8.795, 9.291, 12.474], [0.034, 3.964, 6.276], [1.304, 1.486, 9.404], [5.374, 1.084, 12.738], [3.249, 5.728, 5.521], [6.077, 6.374, 8.129], [7.47, 6.648, 5.302], [9.441, 5.072, 11.503], [10.258, 1.231, 9.83], [3.808, 7.034, 6.286], [5.977, 4.504, 10.307], [7.48, 3.892, 10.159], [5.039, 7.69, 5.457], [8.667, 3.444, 14.276], [1.461, 5.758, 12.175], [7.716, 4.462, 15.062], [6.301, 1.491, 10.359], [4.41, 5.023, 12.649], [6.71, 7.757, 7.562], [0.316, 5.029, 7.467], [6.834, 0.308, 9.571], [2.634, 9.357, 11.912], [4.504, 6.445, 7.66], [2.979, 3.756, 7.362], [8.168, 3.215, 12.701], [3.064, 0.048, 10.783], [7.875, 7.172, 11.244], [4.164, 3.02, 8.187], [9.301, 6.544, 10.809], [5.867, 2.53, 15.014], [4.05, 3.232, 5.039], [1.798, 6.063, 9.497], [5.555, 2.891, 5.623], [10.233, 9.214, 11.755], [9.461, 0.794, 8.47], [3.743, 1.508, 8.595], [9.966, 0.881, 6.94], [7.377, 9.466, 10.197], [0.534, 10.145, 6.627], [2.902, 4.169, 5.771], [2.411, 9.718, 8.367], [6.048, 6.009, 9.678], [6.595, 4.036, 5.111], [5.798, 4.485, 11.928], [0.008, 2.388, 6.663], [3.492, 9.468, 13.247], [6.135, 8.88, 12.496], [3.729, 5.539, 11.246], [2.723, 7.96, 11.102], [0.559, 6.25, 8.478], [9.084, 4.483, 5.71], [7.472, 8.689, 11.703], [1.488, 8.949, 7.281], [4.753, 3.719, 9.536], [8.576, 0.774, 6.13], [6.12, 1.372, 5.448], [6.996, 5.216, 7.411], [7.029, 0.372, 6.384], [2.375, 6.372, 11.003], [2.605, 8.134, 6.395], [6.599, 0.377, 8.009], [6.583, 7.89, 5.938], [0.345, 2.194, 15.868], [3.36, 8.29, 19.001], [7.003, 4.896, 22.674], [2.084, -0.352, 20.868], [4.849, 3.298, 18.578], [3.195, 8.395, 21.15], [10.27, 3.885, 14.307], [9.861, 3.146, 20.67], [10.719, 1.134, 17.611], [2.368, 4.704, 16.953], [2.222, 8.234, 15.292], [9.823, 2.909, 18.611], [4.56, 1.398, 22.639], [1.931, 8.142, 17.51], [0.608, -0.356, 22.256], [4.614, -0.352, 20.674], [9.809, 1.397, 22.63], [3.198, 1.398, 21.159], [8.445, 4.895, 21.146], [9.808, 4.9, 22.626], [7.004, 8.391, 22.675], [3.755, 1.535, 19.016], [1.752, 1.396, 22.682], [5.859, -0.358, 22.259], [4.611, 3.145, 20.675], [10.383, 8.559, 16.722], [3.649, 6.652, 16.889], [7.33, 3.143, 20.868], [5.01, 6.706, 18.488], [5.858, 6.643, 22.253], [1.192, 6.262, 17.775], [5.859, 3.144, 22.26], [8.446, 1.395, 21.152], [8.856, 4.872, 18.938], [3.425, 4.839, 18.886], [2.081, 3.146, 20.869], [6.049, 4.997, 18.785], [6.656, -0.06, 14.948], [9.858, 6.644, 20.663], [7.331, -0.356, 20.865], [0.903, 3.57, 17.603], [4.9, 8.582, 15.363], [7.223, 1.504, 16.274], [0.606, 3.146, 22.258], [6.646, 8.913, 16.515], [3.195, 4.897, 21.153], [1.75, 4.898, 22.676], [9.862, -0.351, 20.668], [5.755, 8.605, 18.379], [4.609, 6.643, 20.669], [7.003, 1.392, 22.679], [4.348, -0.318, 18.47], [8.689, 1.309, 19.121], [0.653, 8.577, 18.972], [9.656, -0.448, 18.409], [6.434, 6.649, 16.952], [2.12, 3.024, 15.48], [8.9, 3.064, 16.9], [2.822, 10.003, 17.061], [0.606, 6.645, 22.25], [8.58, 8.31, 18.981], [2.078, 6.646, 20.858], [4.561, 8.393, 22.625], [8.445, 8.394, 21.145], [7.484, 4.856, 17.152], [5.679, 0.368, 17.226], [7.329, 6.645, 20.857], [1.752, 8.392, 22.675], [9.9, 6.826, 18.586], [9.81, 8.396, 22.62], [4.559, 4.898, 22.63], [8.187, -0.244, 17.011], [4.642, 1.439, 11.17], [2.116, 5.639, 15.075], [4.08, 2.725, 14.998], [8.832, 1.902, 14.812], [9.606, 6.239, 9.254], [9.106, 6.173, 16.787], [0.837, 5.397, 13.846], [10.254, 6.77, 14.018], [4.495, 6.246, 13.684], [3.767, 7.218, 15.098], [7.928, 8.099, 15.167], [4.159, 3.698, 16.679], [2.552, -0.357, 15.177], [6.555, 2.928, 17.585], [1.046, 0.515, 15.005], [9.479, 7.486, 15.537], [5.368, 10.182, 13.7], [1.12, 9.534, 12.496], [6.251, 2.685, 13.083], [3.874, 0.866, 14.898], [3.85, 3.697, 13.377]]}, "run_times": ["melt and quench of 2 cells with the learned potential PET-MAD, 64 runs (165 atoms): 2,270 to 5,485 s each on 4 vCPUs (AMD EPYC, Intel Xeon).", "r²SCAN relaxation, 128 runs (165 atoms): 124 to 843 s each on 16 vCPUs (AMD EPYC, Intel Xeon).", "HSE06 single point, 4 runs (165 atoms): 485 to 1,230 s each on 16 vCPUs (AMD EPYC, Intel Xeon)."]}